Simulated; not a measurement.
{"material": "amorphous SiO₂/largely crystalline HfO₂ with an oxide layer of 75% Pr and 25% Ba", "family": "dipole layers between amorphous silica and largely crystalline hafnia", "design": {"dopant": "Ba", "codopant": "Pr", "share": 75}, "added_cations_1e14_per_cm2": {"Ba": 1.81, "Pr": 5.44}, "method": "Learned potentials made this structure. NEP89 quenched the two films, and PET-MAD relaxed them, and then, with every mass set to 25 u, melted the middle of the stack at 5000 K, held it at 3200 K for 4.5 ps, cooled it to 1400 K in 9 ps and then to 100 K, and relaxed it. r²SCAN in our DFT code at 500 eV (PAW, Γ point, dipole correction) then relaxed it for up to 12 steps, towards 0.12 eV/Å. Atoms tagged 0 stayed where the potentials put them, and those tagged 2 moved as one body. The undoped stacks' and crystalline oxides' values were calculated beforehand in our DFT code, with the same PAW files. A threshold shift is the vacuum step of a blank, which is the same stack with a layer of HfO₂, less this stack's. The learned potential is poor for open 4f shells, so it melted La in place of Pr, and only the DFT relaxation tells the two apart. There Pr is trivalent, with its 4f electrons held in the core, so their levels are left out of the gap.", "check_against_measurements": "This method missed its check: for six elements, differences between mean shifts were 0.32 V off, where 0.25 was allowed and predicting no change gives 0.44. That supports a large change's direction, and not its size. The other quantities are unchecked. No measured shift was compared for Ba. No measured shift was compared for Pr.", "limits": "There is no silicon channel, gate metal or fixed charge, and the layer was put at the interface by hand. The potentials have no explicit long-range electrostatics. PET-MAD's energies favour large dipoles more than r²SCAN's do, so it probably exaggerates differences between layers. The slab's free faces can set its gap. The melt's height is fixed by an assumed volume for each oxide, which the added thickness mostly repeats.", "note": "This is one small glass. Its step scatters from glass to glass by 0.6 to 1.2 V, depending on the layer, so only the mean of many is a prediction. A state's shares are as our DFT code divides it among the atoms, and another division would give other shares.", "caution": "Some of these results are doubtful; see the notes after them.", "zero_of_the_shifts": "The blank only adds HfO₂ to HfO₂, which should shift nothing, yet its vacuum step lies 0.26 ± 0.05 V from that of the stack with no layer, for an unknown cause. So the zero of these shifts is unsure by about that much, and those from the blank were mostly more negative than the measured ones.", "threshold_shift_of_all_cells_V": {"mean": -0.905, "standard_error": 0.081, "cells": 128, "mean_from_the_stack_with_no_layer": -0.641}, "r2SCAN": {"vacuum_step_hafnia_less_silica_eV": 0.082, "slab_gap_eV": 3.655, "highest_filled_state_shares": {"O": 0.95, "Si": 0.0, "Hf": 0.04, "Pr": 0.0, "Ba": 0.0}, "lowest_empty_state_shares": {"O": 0.67, "Si": 0.15, "Hf": 0.01, "Pr": 0.14, "Ba": 0.03}, "threshold_shift_V": -2.081, "largest_force_left_eV_per_angstrom": 0.092, "dopants": {"Ba": {"effective_coordination_number": 4.94, "oxygen_bond_angstrom": 2.741, "share_of_its_oxygens_on_Si": 0.27, "share_of_its_oxygens_on_Hf": 0.73}, "Pr": {"effective_coordination_number": 5.41, "oxygen_bond_angstrom": 2.381, "share_of_its_oxygens_on_Si": 0.35, "share_of_its_oxygens_on_Hf": 0.65}}, "Si_O_Si_bridges": 44, "oxygens_on_one_Si": 8, "O_O_bonds": 0}, "HSE06_on_that_structure": {"vacuum_step_hafnia_less_silica_eV": 0.041, "slab_gap_eV": 4.672}, "structure_from_the_learned_potentials": {"cell_angstrom": [10.5, 10.5, 29.0], "elements": "O O O O Si O O Si O O O Si O O Si O O Si O O O O O O O O O O Si O Si O Si O O Si O Si O O O O Si O Si O O Si O O Si Si Si O O Si O O O O O Si Si O Si Si O Si Si Si O O O O O O O O O O O Hf Hf O Hf Hf O O O O O O O O O O O O O Hf O Hf O Hf O O O Hf O O O O Hf O O O O O Hf O Hf O Hf Hf Hf Hf Hf Hf Hf Hf O O O Hf Hf O O Hf O O O Hf O Hf O O Pr O Pr Ba O Pr O O O Pr O O Pr O Pr Ba O", "tags": "1011110101001111001100110100100110001000100101010101011100000001010010011121111122212121112221212222221212111222111122121121111121221222222211121111111111111111111", "positions_angstrom": [[1.246, 1.883, 9.711], [8.316, 8.392, 5.186], [2.128, 5.168, 11.369], [0.908, 0.181, 11.73], [1.256, 1.722, 11.326], [8.753, 4.466, 12.295], [6.318, 6.711, 5.007], [4.24, 2.342, 11.344], [1.421, 1.264, 5.261], [6.534, 0.467, 10.132], [6.534, 1.057, 5.686], [5.37, 5.598, 5.699], [4.527, 9.385, 10.098], [4.081, 5.027, 9.332], [8.852, 7.575, 10.615], [0.1, 2.718, 11.885], [9.181, 1.003, 5.327], [1.27, 0.757, 8.558], [7.254, 10.376, 12.752], [8.005, 2.101, 11.448], [0.269, 9.429, 5.462], [5.67, 9.144, 5.494], [7.9, 7.203, 11.853], [3.316, 7.457, 8.868], [2.613, 5.385, 7.302], [4.53, 3.986, 11.535], [7.86, 4.992, 7.863], [8.038, 2.604, 7.044], [3.614, 5.239, 10.875], [3.978, 0.631, 5.462], [2.709, 4.539, 5.918], [9.238, 6.268, 9.723], [3.657, 8.05, 10.339], [3.137, 3.019, 6.215], [5.168, 0.045, 7.759], [8.206, 8.943, 8.086], [1.179, 9.815, 9.314], [0.126, 0.5, 5.845], [1.202, 4.577, 5.326], [2.591, 0.856, 7.631], [2.727, 2.106, 11.939], [9.595, 8.329, 7.508], [6.825, 8.054, 5.768], [4.292, 6.765, 11.211], [2.78, 1.459, 6.13], [4.268, 1.584, 9.888], [8.992, 4.563, 5.524], [0.179, 8.119, 15.095], [10.44, 6.802, 5.533], [5.688, 7.001, 13.977], [10.389, 5.257, 6.006], [0.995, 9.3, 10.847], [3.793, 6.082, 8.143], [10.259, 8.309, 11.098], [9.323, 3.69, 9.747], [6.87, 0.95, 11.668], [3.939, 5.173, 5.03], [8.042, 10.459, 7.521], [7.034, 8.044, 7.397], [0.086, 0.824, 7.457], [4.993, 6.322, 7.1], [9.786, 8.22, 5.892], [7.77, 4.099, 6.514], [8.163, 8.727, 9.671], [9.235, 4.966, 8.733], [5.116, 0.238, 9.382], [6.305, 4.276, 5.855], [5.329, 0.082, 6.136], [9.117, 3.255, 11.311], [7.97, 1.132, 6.409], [10.423, 5.112, 7.641], [2.366, 8.493, 11.234], [7.222, 3.575, 19.856], [9.948, 3.576, 20.248], [5.812, 7.091, 23.939], [10.378, 7.08, 20.162], [4.636, 7.018, 20.294], [7.475, 7.125, 15.9], [9.943, 0.136, 20.392], [4.708, 1.929, 18.32], [8.574, 1.84, 22.176], [1.854, 8.836, 23.565], [4.44, 0.088, 22.466], [4.722, 0.153, 20.298], [9.688, 3.59, 22.466], [6.195, 5.314, 19.825], [5.852, 5.334, 21.983], [0.485, 7.102, 16.345], [2.248, 5.995, 14.623], [7.512, 9.07, 18.243], [8.253, 7.086, 23.991], [3.002, 0.087, 23.989], [3.325, 5.338, 22.177], [4.873, 5.242, 18.248], [0.561, 7.089, 23.937], [2.978, 3.843, 16.655], [5.812, 3.587, 23.94], [0.604, 8.836, 21.98], [3.002, 3.587, 23.993], [1.853, 5.337, 23.565], [8.253, 0.087, 23.989], [7.106, 8.836, 23.566], [4.708, 3.596, 20.333], [1.854, 1.835, 23.565], [1.976, 0.119, 20.088], [0.602, 5.338, 21.979], [1.97, 3.588, 20.08], [0.762, 8.988, 19.864], [4.855, 8.904, 18.408], [3.325, 1.839, 22.176], [8.576, 8.837, 22.176], [8.573, 5.338, 22.175], [0.686, 5.18, 19.833], [6.153, 4.398, 15.013], [2.288, 5.663, 18.568], [10.009, 7.233, 13.88], [8.253, 3.589, 23.992], [5.852, 1.829, 21.983], [3.473, 0.051, 18.586], [0.602, 1.828, 21.981], [3.404, 3.575, 18.645], [2.216, 1.818, 18.32], [7.105, 1.836, 23.567], [6.232, 8.841, 19.861], [1.456, 5.191, 16.382], [3.744, 7.15, 18.477], [0.834, 1.83, 19.836], [6.005, 5.894, 16.301], [4.439, 3.588, 22.469], [6.085, 1.844, 19.841], [3.002, 7.087, 23.99], [5.853, 8.835, 21.982], [10.376, 5.065, 17.968], [9.69, 0.088, 22.464], [7.105, 5.337, 23.567], [3.325, 8.837, 22.176], [0.562, 3.589, 23.935], [4.44, 7.089, 22.466], [5.812, 0.088, 23.938], [0.561, 0.088, 23.937], [7.265, 0.134, 20.27], [8.628, 0.127, 18.766], [10.16, 9.284, 18.257], [9.69, 7.088, 22.464], [7.322, 1.549, 18.079], [1.495, 8.96, 14.666], [0.528, 5.214, 13.182], [3.399, 0.073, 16.551], [8.643, 3.48, 17.972], [0.972, 0.735, 16.101], [9.513, 9.196, 15.496], [7.838, 8.451, 13.977], [10.06, 1.602, 18.218], [7.224, 7.049, 19.921], [5.462, 1.722, 12.222], [8.905, 7.277, 17.771], [7.299, 5.367, 17.824], [0.324, 4.104, 15.232], [3.499, 7.858, 14.549], [2.332, 8.563, 18.676], [6.514, 5.305, 12.865], [4.897, 1.991, 15.777], [4.252, 6.998, 16.491]]}, "structure_after_r2SCAN": {"cell_angstrom": [10.5, 10.5, 29.0], "elements": "O O O O Si O O Si O O O Si O O Si O O Si O O O O O O O O O O Si O Si O Si O O Si O Si O O O O Si O Si O O Si O O Si Si Si O O Si O O O O O Si Si O Si Si O Si Si Si O O O O O O O O O O O Hf Hf O Hf Hf O O O O O O O O O O O O O Hf O Hf O Hf O O O Hf O O O O Hf O O O O O Hf O Hf O Hf Hf Hf Hf Hf Hf Hf Hf O O O Hf Hf O O Hf O O O Hf O Hf O O Pr O Pr Ba O Pr O O O Pr O O Pr O Pr Ba O", "tags": "1011110101001111001100110100100110001000100101010101011100000001010010011121111122212121112221212222221212111222111122121121111121221222222211121111111111111111111", "positions_angstrom": [[1.24, 1.892, 9.694], [8.316, 8.392, 5.186], [2.162, 5.158, 11.126], [0.94, 0.166, 11.692], [1.259, 1.717, 11.306], [8.931, 4.624, 12.226], [6.318, 6.711, 5.007], [4.243, 2.335, 11.339], [1.421, 1.264, 5.261], [6.583, 0.512, 10.156], [6.534, 1.057, 5.686], [5.37, 5.598, 5.699], [4.638, 9.351, 10.085], [4.196, 5.012, 9.271], [8.955, 7.614, 10.529], [0.104, 2.686, 11.883], [9.181, 1.003, 5.327], [1.27, 0.757, 8.558], [7.334, 10.565, 12.845], [7.949, 2.285, 11.477], [0.269, 9.429, 5.462], [5.67, 9.144, 5.494], [8.074, 7.274, 11.8], [3.338, 7.454, 8.864], [2.613, 5.385, 7.302], [4.564, 3.966, 11.48], [7.86, 4.992, 7.863], [8.038, 2.604, 7.044], [3.686, 5.216, 10.804], [3.978, 0.631, 5.462], [2.709, 4.539, 5.918], [9.235, 6.296, 9.648], [3.744, 8.03, 10.328], [3.137, 3.019, 6.215], [5.168, 0.045, 7.759], [8.206, 8.943, 8.086], [1.275, 9.815, 9.282], [0.126, 0.5, 5.845], [1.202, 4.577, 5.326], [2.591, 0.856, 7.631], [2.73, 2.106, 11.923], [9.595, 8.329, 7.508], [6.825, 8.054, 5.768], [4.397, 6.728, 11.152], [2.78, 1.459, 6.13], [4.28, 1.558, 9.888], [8.992, 4.563, 5.524], [0.718, 8.475, 14.765], [10.44, 6.802, 5.533], [6.13, 7.178, 13.83], [10.389, 5.257, 6.006], [1.106, 9.298, 10.814], [3.793, 6.082, 8.143], [10.375, 8.299, 10.912], [9.347, 3.696, 9.733], [6.9, 1.048, 11.685], [3.939, 5.173, 5.03], [8.042, 10.459, 7.521], [7.034, 8.044, 7.397], [0.086, 0.824, 7.457], [4.993, 6.322, 7.1], [9.786, 8.22, 5.892], [7.77, 4.099, 6.514], [8.179, 8.765, 9.661], [9.235, 4.966, 8.733], [5.168, 0.24, 9.394], [6.305, 4.276, 5.855], [5.329, 0.082, 6.136], [9.179, 3.336, 11.328], [7.97, 1.132, 6.409], [10.423, 5.112, 7.641], [2.464, 8.493, 11.205], [8.085, 3.54, 19.392], [10.814, 3.549, 19.704], [6.72, 7.084, 23.398], [11.211, 7.076, 19.691], [5.54, 6.992, 19.808], [8.16, 7.04, 15.49], [10.803, 0.156, 19.822], [5.564, 1.906, 17.755], [9.483, 1.833, 21.636], [2.763, 8.83, 23.024], [5.349, 0.081, 21.925], [5.595, 0.128, 19.721], [10.597, 3.583, 21.925], [7.034, 5.274, 19.292], [6.761, 5.327, 21.442], [1.113, 7.3, 15.86], [2.778, 6.196, 14.167], [8.277, 9.106, 17.672], [9.162, 7.079, 23.45], [3.91, 0.08, 23.449], [4.234, 5.331, 21.636], [5.635, 5.214, 17.762], [1.47, 7.082, 23.396], [3.58, 3.884, 16.178], [6.72, 3.58, 23.4], [1.512, 8.829, 21.439], [3.911, 3.58, 23.452], [2.762, 5.33, 23.024], [9.162, 0.08, 23.448], [8.015, 8.829, 23.025], [5.57, 3.572, 19.78], [2.763, 1.828, 23.024], [2.844, 0.095, 19.541], [1.511, 5.331, 21.438], [2.815, 3.55, 19.476], [1.576, 8.976, 19.331], [5.683, 8.836, 17.879], [4.234, 1.832, 21.636], [9.485, 8.83, 21.635], [9.482, 5.331, 21.634], [1.524, 5.188, 19.333], [6.646, 4.392, 14.589], [3.056, 5.72, 18.109], [10.531, 7.638, 13.506], [9.161, 3.582, 23.452], [6.761, 1.822, 21.442], [4.316, -0.011, 18.043], [1.51, 1.822, 21.44], [4.242, 3.524, 18.063], [3.1, 1.733, 17.745], [8.013, 1.829, 23.026], [7.094, 8.851, 19.308], [2.214, 5.367, 15.932], [4.521, 7.13, 18.085], [1.703, 1.788, 19.281], [6.623, 5.869, 15.878], [5.348, 3.582, 21.928], [6.947, 1.834, 19.292], [3.911, 7.08, 23.45], [6.762, 8.828, 21.442], [11.138, 5.205, 17.507], [10.599, 0.081, 21.923], [8.014, 5.33, 23.026], [4.234, 8.83, 21.635], [1.47, 3.582, 23.394], [5.349, 7.082, 21.925], [6.721, 0.082, 23.398], [1.47, 0.081, 23.396], [8.153, 0.164, 19.666], [9.493, 0.116, 18.126], [10.923, 9.187, 17.789], [10.599, 7.081, 21.923], [8.168, 1.572, 17.423], [2.004, 9.356, 14.338], [0.806, 5.507, 13.024], [4.358, -0.103, 15.934], [9.546, 3.511, 17.597], [2.014, 1.368, 15.448], [9.984, 9.44, 15.228], [8.296, 8.549, 13.815], [10.957, 1.601, 17.621], [8.082, 7.033, 19.339], [5.443, 1.701, 12.228], [9.628, 7.228, 17.324], [8.033, 5.256, 17.314], [0.958, 4.219, 14.924], [4.048, 8.265, 14.541], [3.147, 8.577, 18.124], [6.654, 5.459, 12.556], [6.333, 1.7, 15.359], [4.789, 6.87, 16.125]]}, "notes_on_the_results": {"known_limit": "Where our DFT code holds a lanthanide's 4f shell in the core, it uses pslibrary's PAW files with an added f projector. That projector was set by agreement with VASP, so a repeat in VASP isn't wholly independent. "}, "run_times": ["melt and quench of 2 cells with the learned potential PET-MAD, 64 runs (163 atoms): 4,009 to 5,451 s each on 4 vCPUs (AMD EPYC).", "r²SCAN relaxation in our DFT code, 128 runs (163 atoms): 138 to 1,197 s each on 16 vCPUs (AMD EPYC, Intel Xeon).", "HSE06 single point in our DFT code, 4 runs (163 atoms): 580 to 788 s each on 16 vCPUs (AMD EPYC)."]}